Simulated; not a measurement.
{"formula": "ZnSc2S4", "space_group": "Fd-3m", "property": "relaxed structure and ground state", "method": {"name": "PBEsol", "program": "dft", "in_general": "The crystal is relaxed with density functional theory in a plane-wave PAW code, using PBEsol, a GGA functional, with spin. DFT starts from a learned potential's guess (PET-MAD or PET-OMat) where that lies near the starting structure, and from the starting structure too where the guess goes far. A few collinear magnetic orders are tried wherever a moment survives, and the relaxation keeps the starting symmetry unless such an order lowers it. All this is at 0 K, for perfectly ordered crystals, without zero-point energy, spin–orbit coupling, a Hubbard U or long-range dispersion forces."}, "values": {"volume_Å3_per_atom": 20.05, "density_g_per_cm3": 3.35, "formation_energy_eV_per_atom": -1.637, "band_gap_eV": 0.39, "least_direct_gap_eV": 0.39, "magnetic_order": "none"}, "structure": {"origin_choice": 2, "cell": {"a": 10.394}, "sites": [["Zn", "8a", 0.125, 0.125, 0.125], ["Sc", "16d", 0.5, 0.5, 0.5], ["S", "32e", 0.2544, 0.2544, 0.2544]], "relaxed_in": "PBEsol", "starting_structure": "a calculated one from the Materials Project", "before_relaxation": {"space_group": "Fd-3m", "origin_choice": 2, "cell": {"a": 10.5}, "sites": [["Zn", "8a", 0.125, 0.125, 0.125], ["Sc", "16d", 0.5, 0.5, 0.5], ["S", "32e", 0.2544, 0.2544, 0.2544]]}}, "notes_on_the_results": {"notes": ["Relaxed ZnSc₂S₄: space group Fd-3m, 14 atoms in the primitive cell, 20.05 Å³ per atom, 3.35 g/cm³", "Neighbours: Zn has 4 S at 2.33 Å [ZnS₄ tetrahedron]. Sc has 6 S at 2.55 Å [ScS₆ octahedron]. S has 1 Zn at 2.33 Å and 3 Sc at 2.55 Å. The shortest Sc–Sc distance is 3.67 Å.", "Formation energy: −1.637 eV per atom, from hcp Zn (space group P6_3/mmc), hcp Sc (space group P6_3/mmc) and orthorhombic S₈ (space group Fddd).", "Magnetism: no moments survive from a start with parallel spins.", "Band gap (PBEsol): 0.39 eV, direct, at Γ."]}, "run_times": {"this_calculation": ["PBEsol single point, 5 runs (14 atoms): from 4 s (3×3×3 k-mesh, spin-polarised) to 5 s (4×4×4 k-mesh, spin-polarised, light settings) on 4 vCPUs (AMD EPYC), summing to 21 s.", "PBEsol relaxation (14 atoms, 4×4×4 k-mesh, 5 steps): 7 s on 4 vCPUs (AMD EPYC).", "PBEsol single point with band energies, 3 runs (14 atoms, 5×5×5 k-mesh): from 3 s (bands at 2 k-points) to 7 s (bands at 32 k-points) on 4 vCPUs (AMD EPYC), summing to 14 s.", "Together these used 2.8 vCPU-minutes."]}}